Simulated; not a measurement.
{"material": "amorphous Ti₀.₆La₀.₄O₁.₈ on 4H-SiC", "family": "amorphous insulators on GaN and silicon carbide", "design": {"channel": "4H-SiC", "host": "Ti", "guest": "La", "share": 0.4, "nitrogen": 0}, "what": "one periodic stack of amorphous Ti₀.₆La₀.₄O₁.₈ and 4H-SiC(0001), with two interfaces", "formula": "La14Ti21C120H24O75Si120", "method": "Quenched from the melt with the learned potential PET-MAD, and partly relaxed in r²SCAN with the channel's inner planes held. The barriers use this stack's line-up, HSE06 edges for the channel, and dielectric-dependent PBE0 edges for the vibrating glass. The channel is two mirrored halves, whose backs are capped with hydrogen and face each other across a gap.", "check_against_measurements": {"summary": "Barriers for holes were compared with 18 photoemission values from three groups, mostly of simple oxides on GaN. A change of insulator within one group's values was 0.63 eV off, against 1.03 eV for predicting no change, but among the metal oxides alone it was hardly better than predicting no change. Barriers for electrons failed the same check (1.6 eV off, no better than no change), and oxynitrides, the interface's own dipole and the other properties are unchecked.", "properties": {"barrier for holes": {"bar": "missed, with an error in a change of 0.63 eV, where 0.5 was allowed and predicting no change gives 1.03", "least_change_taken_as_resolved": "0.65 eV"}}, "failed": {"barrier for electrons": "an error in a change of 1.63 eV, against a bar of 0.50 and 1.60 for predicting no change"}}, "known_limit": "Against 12 measured cases on GaN and SiC, ten of this method's conduction edges were within about 0.8 eV, as often high as low. MgO's was about 3 eV too low, and that of an oxide of Al and Ti 1.5 eV too high. So a change in the barrier for electrons between insulators was no better than predicting none.", "caveats": ["By our own rule, a cell is partly crystallised if its cations' strongest Bragg peak is over half a perfect crystal's. Glassy ones have 0.15 to 0.4 of it, and some lie between.", "The hybrid's gaps of these glasses can miss those of real films by about 2 eV either way. Silica's is 9.9 eV against a measured 8.9 (Afanas'ev and Stesmans, 2000), and MgO's barriers on GaN are 2.3 eV for holes and 0.1 for electrons, against a measured 1.2 and 2.8 (Supardan and colleagues, 2019)."], "quench_ps": 13.8, "partly_crystallised": false, "strongest_bragg_peak_of_the_cations": 0.27, "barriers_ev": {"electrons": 0.12, "holes": 1.777}, "r2scan_gap_at_one_k_point_ev": 2.15, "largest_force_left_ev_angstrom": 0.049, "structure_from_learned_potential": {"lattice_angstrom": [[9.228, 5.328, 0.0], [-9.228, 5.328, 0.0], [0.0, 0.0, 44.995]], "sites_fractional": [["Si", 0.9996, 0.502, 0.6083], ["Si", 0.1681, 0.8365, 0.6081], ["Si", 0.0011, 0.0042, 0.6089], ["Si", 0.1675, 0.3371, 0.6077], ["Si", 0.3344, 0.6696, 0.6089], ["Si", 0.3332, 0.1687, 0.6092], ["Si", 0.5011, 0.5028, 0.6124], ["Si", 0.6661, 0.84, 0.611], ["Si", 0.4966, 0.0018, 0.6091], ["Si", 0.67, 0.3395, 0.6097], ["Si", 0.8345, 0.6714, 0.6096], ["Si", 0.8323, 0.1713, 0.6091], ["C", 0.1673, 0.6689, 0.5952], ["C", 0.3326, 0.0018, 0.5947], ["C", 0.1667, 0.1696, 0.5952], ["C", 0.3366, 0.5039, 0.5956], ["C", 0.4999, 0.8364, 0.5954], ["C", 0.5019, 0.3377, 0.5963], ["C", 0.6667, 0.6712, 0.5973], ["C", 0.8334, 0.0039, 0.596], ["C", 0.6647, 0.1693, 0.5956], ["C", 0.8347, 0.5051, 0.5952], ["C", 0.001, 0.8365, 0.5951], ["C", 0.999, 0.3352, 0.5946], ["Si", 0.1668, 0.667, 0.553], ["Si", 0.3333, 0.0003, 0.5529], ["Si", 0.1666, 0.167, 0.5531], ["Si", 0.3347, 0.5009, 0.5534], ["Si", 0.5001, 0.8336, 0.5533], ["Si", 0.5005, 0.3345, 0.5538], ["Si", 0.6662, 0.6673, 0.5541], ["Si", 0.8331, 0.0005, 0.5535], ["Si", 0.6659, 0.167, 0.5533], ["Si", 0.8333, 0.5009, 0.5531], ["Si", 0.0001, 0.8337, 0.5531], ["Si", 0.9995, 0.3333, 0.5528], ["C", 0.1667, 0.5, 0.5392], ["C", 0.3333, 0.8333, 0.5392], ["C", 0.1667, 1.0, 0.5392], ["C", 0.3333, 0.3333, 0.5392], ["C", 0.5, 0.6667, 0.5392], ["C", 0.5, 0.1667, 0.5392], ["C", 0.6667, 0.5, 0.5392], ["C", 0.8333, 0.8333, 0.5392], ["C", 0.6667, 1.0, 0.5392], ["C", 0.8333, 0.3333, 0.5392], ["C", 0.0, 0.6667, 0.5392], ["C", 0.0, 0.1667, 0.5392], ["Si", 0.1667, 0.5, 0.4971], ["Si", 0.3333, 0.8333, 0.4971], ["Si", 0.1667, 1.0, 0.4971], ["Si", 0.3333, 0.3333, 0.4971], ["Si", 0.5, 0.6667, 0.4971], ["Si", 0.5, 0.1667, 0.4971], ["Si", 0.6667, 0.5, 0.4971], ["Si", 0.8333, 0.8333, 0.4971], ["Si", 0.6667, 1.0, 0.4971], ["Si", 0.8333, 0.3333, 0.4971], ["Si", 0.0, 0.6667, 0.4971], ["Si", 0.0, 0.1667, 0.4971], ["C", 0.1667, 0.6667, 0.4831], ["C", 0.3333, 0.0, 0.4831], ["C", 0.1667, 0.1667, 0.4831], ["C", 0.3333, 0.5, 0.4831], ["C", 0.5, 0.8333, 0.4831], ["C", 0.5, 0.3333, 0.4831], ["C", 0.6667, 0.6667, 0.4831], ["C", 0.8333, 0.0, 0.4831], ["C", 0.6667, 0.1667, 0.4831], ["C", 0.8333, 0.5, 0.4831], ["C", 0.0, 0.8333, 0.4831], ["C", 0.0, 0.3333, 0.4831], ["Si", 0.1667, 0.6667, 0.4412], ["Si", 0.3333, 0.0, 0.4412], ["Si", 0.1667, 0.1667, 0.4412], ["Si", 0.3333, 0.5, 0.4412], ["Si", 0.5, 0.8333, 0.4412], ["Si", 0.5, 0.3333, 0.4412], ["Si", 0.6667, 0.6667, 0.4412], ["Si", 0.8333, 0.0, 0.4412], ["Si", 0.6667, 0.1667, 0.4412], ["Si", 0.8333, 0.5, 0.4412], ["Si", 0.0, 0.8333, 0.4412], ["Si", 0.0, 0.3333, 0.4412], ["C", 1.0, 0.5, 0.4273], ["C", 0.1667, 0.8333, 0.4273], ["C", 0.0, 0.0, 0.4273], ["C", 0.1667, 0.3333, 0.4273], ["C", 0.3333, 0.6667, 0.4273], ["C", 0.3333, 0.1667, 0.4273], ["C", 0.5, 0.5, 0.4273], ["C", 0.6667, 0.8333, 0.4273], ["C", 0.5, 1.0, 0.4273], ["C", 0.6667, 0.3333, 0.4273], ["C", 0.8333, 0.6667, 0.4273], ["C", 0.8333, 0.1667, 0.4273], ["Si", 1.0, 0.5, 0.3852], ["Si", 0.1667, 0.8333, 0.3852], ["Si", 0.0, 0.0, 0.3852], ["Si", 0.1667, 0.3333, 0.3852], ["Si", 0.3333, 0.6667, 0.3852], ["Si", 0.3333, 0.1667, 0.3852], ["Si", 0.5, 0.5, 0.3852], ["Si", 0.6667, 0.8333, 0.3852], ["Si", 0.5, 1.0, 0.3852], ["Si", 0.6667, 0.3333, 0.3852], ["Si", 0.8333, 0.6667, 0.3852], ["Si", 0.8333, 0.1667, 0.3852], ["C", 0.1667, 0.6667, 0.3712], ["C", 0.3333, 0.0, 0.3712], ["C", 0.1667, 0.1667, 0.3712], ["C", 0.3333, 0.5, 0.3712], ["C", 0.5, 0.8333, 0.3712], ["C", 0.5, 0.3333, 0.3712], ["C", 0.6667, 0.6667, 0.3712], ["C", 0.8333, 0.0, 0.3712], ["C", 0.6667, 0.1667, 0.3712], ["C", 0.8333, 0.5, 0.3712], ["C", 0.0, 0.8333, 0.3712], ["C", 0.0, 0.3333, 0.3712], ["H", 0.1667, 0.6667, 0.3474], ["H", 0.3333, 0.0, 0.3474], ["H", 0.1667, 0.1667, 0.3474], ["H", 0.3333, 0.5, 0.3474], ["H", 0.5, 0.8333, 0.3474], ["H", 0.5, 0.3333, 0.3474], ["H", 0.6667, 0.6667, 0.3474], ["H", 0.8333, 0.0, 0.3474], ["H", 0.6667, 0.1667, 0.3474], ["H", 0.8333, 0.5, 0.3474], ["H", 0.0, 0.8333, 0.3474], ["H", 0.0, 0.3333, 0.3474], ["Si", 0.9991, 0.4999, 0.0016], ["Si", 0.1679, 0.8313, 0.9998], ["Si", 0.9963, 0.0006, 0.9997], ["Si", 0.1633, 0.3335, 0.001], ["Si", 0.3306, 0.6646, 0.0002], ["Si", 0.3282, 0.1654, 0.9985], ["Si", 0.4937, 0.4976, 0.9992], ["Si", 0.6675, 0.8356, 0.9994], ["Si", 0.4996, 0.0034, 0.9993], ["Si", 0.6679, 0.3387, 0.9983], ["Si", 0.8336, 0.6659, 0.9994], ["Si", 0.8337, 0.1685, 0.0007], ["C", 0.1662, 0.6661, 0.0147], ["C", 0.3322, 0.0013, 0.0131], ["C", 0.164, 0.1662, 0.0136], ["C", 0.3309, 0.4996, 0.0144], ["C", 0.4987, 0.8342, 0.0127], ["C", 0.4975, 0.3319, 0.0125], ["C", 0.6645, 0.6656, 0.0125], ["C", 0.8319, 0.0007, 0.0143], ["C", 0.6663, 0.1699, 0.0129], ["C", 0.8325, 0.5005, 0.0143], ["C", 0.0003, 0.8346, 0.0127], ["C", 0.9987, 0.3338, 0.015], ["Si", 0.1667, 0.6666, 0.0563], ["Si", 0.3332, 0.0005, 0.0556], ["Si", 0.1663, 0.1664, 0.0558], ["Si", 0.333, 0.5, 0.0561], ["Si", 0.4998, 0.8336, 0.0555], ["Si", 0.4996, 0.3329, 0.0552], ["Si", 0.6662, 0.6663, 0.0553], ["Si", 0.8332, 0.0001, 0.0561], ["Si", 0.6665, 0.1676, 0.0555], ["Si", 0.8329, 0.4998, 0.056], ["Si", 0.0001, 0.8336, 0.0555], ["Si", 0.9998, 0.3334, 0.0565], ["C", 0.1667, 0.5, 0.0698], ["C", 0.3333, 0.8333, 0.0698], ["C", 0.1667, 1.0, 0.0698], ["C", 0.3333, 0.3333, 0.0698], ["C", 0.5, 0.6667, 0.0698], ["C", 0.5, 0.1667, 0.0698], ["C", 0.6667, 0.5, 0.0698], ["C", 0.8333, 0.8333, 0.0698], ["C", 0.6667, 1.0, 0.0698], ["C", 0.8333, 0.3333, 0.0698], ["C", 0.0, 0.6667, 0.0698], ["C", 0.0, 0.1667, 0.0698], ["Si", 0.1667, 0.5, 0.1119], ["Si", 0.3333, 0.8333, 0.1119], ["Si", 0.1667, 1.0, 0.1119], ["Si", 0.3333, 0.3333, 0.1119], ["Si", 0.5, 0.6667, 0.1119], ["Si", 0.5, 0.1667, 0.1119], ["Si", 0.6667, 0.5, 0.1119], ["Si", 0.8333, 0.8333, 0.1119], ["Si", 0.6667, 1.0, 0.1119], ["Si", 0.8333, 0.3333, 0.1119], ["Si", 0.0, 0.6667, 0.1119], ["Si", 0.0, 0.1667, 0.1119], ["C", 0.1667, 0.6667, 0.1259], ["C", 0.3333, 0.0, 0.1259], ["C", 0.1667, 0.1667, 0.1259], ["C", 0.3333, 0.5, 0.1259], ["C", 0.5, 0.8333, 0.1259], ["C", 0.5, 0.3333, 0.1259], ["C", 0.6667, 0.6667, 0.1259], ["C", 0.8333, 0.0, 0.1259], ["C", 0.6667, 0.1667, 0.1259], ["C", 0.8333, 0.5, 0.1259], ["C", 0.0, 0.8333, 0.1259], ["C", 0.0, 0.3333, 0.1259], ["Si", 0.1667, 0.6667, 0.1679], ["Si", 0.3333, 0.0, 0.1679], ["Si", 0.1667, 0.1667, 0.1679], ["Si", 0.3333, 0.5, 0.1679], ["Si", 0.5, 0.8333, 0.1679], ["Si", 0.5, 0.3333, 0.1679], ["Si", 0.6667, 0.6667, 0.1679], ["Si", 0.8333, 0.0, 0.1679], ["Si", 0.6667, 0.1667, 0.1679], ["Si", 0.8333, 0.5, 0.1679], ["Si", 0.0, 0.8333, 0.1679], ["Si", 0.0, 0.3333, 0.1679], ["C", 1.0, 0.5, 0.1817], ["C", 0.1667, 0.8333, 0.1817], ["C", 0.0, 0.0, 0.1817], ["C", 0.1667, 0.3333, 0.1817], ["C", 0.3333, 0.6667, 0.1817], ["C", 0.3333, 0.1667, 0.1817], ["C", 0.5, 0.5, 0.1817], ["C", 0.6667, 0.8333, 0.1817], ["C", 0.5, 1.0, 0.1817], ["C", 0.6667, 0.3333, 0.1817], ["C", 0.8333, 0.6667, 0.1817], ["C", 0.8333, 0.1667, 0.1817], ["Si", 1.0, 0.5, 0.2238], ["Si", 0.1667, 0.8333, 0.2238], ["Si", 0.0, 0.0, 0.2238], ["Si", 0.1667, 0.3333, 0.2238], ["Si", 0.3333, 0.6667, 0.2238], ["Si", 0.3333, 0.1667, 0.2238], ["Si", 0.5, 0.5, 0.2238], ["Si", 0.6667, 0.8333, 0.2238], ["Si", 0.5, 1.0, 0.2238], ["Si", 0.6667, 0.3333, 0.2238], ["Si", 0.8333, 0.6667, 0.2238], ["Si", 0.8333, 0.1667, 0.2238], ["C", 0.1667, 0.6667, 0.2379], ["C", 0.3333, 0.0, 0.2379], ["C", 0.1667, 0.1667, 0.2379], ["C", 0.3333, 0.5, 0.2379], ["C", 0.5, 0.8333, 0.2379], ["C", 0.5, 0.3333, 0.2379], ["C", 0.6667, 0.6667, 0.2379], ["C", 0.8333, 0.0, 0.2379], ["C", 0.6667, 0.1667, 0.2379], ["C", 0.8333, 0.5, 0.2379], ["C", 0.0, 0.8333, 0.2379], ["C", 0.0, 0.3333, 0.2379], ["H", 0.1667, 0.6667, 0.2616], ["H", 0.3333, 0.0, 0.2616], ["H", 0.1667, 0.1667, 0.2616], ["H", 0.3333, 0.5, 0.2616], ["H", 0.5, 0.8333, 0.2616], ["H", 0.5, 0.3333, 0.2616], ["H", 0.6667, 0.6667, 0.2616], ["H", 0.8333, 0.0, 0.2616], ["H", 0.6667, 0.1667, 0.2616], ["H", 0.8333, 0.5, 0.2616], ["H", 0.0, 0.8333, 0.2616], ["H", 0.0, 0.3333, 0.2616], ["Ti", 0.9865, 0.3254, 0.9379], ["O", 0.0701, 0.9346, 0.8346], ["O", 0.6923, 0.3561, 0.6461], ["O", 0.8507, 0.6875, 0.6466], ["Ti", 0.853, 0.526, 0.9373], ["O", 0.5049, 0.5047, 0.6489], ["O", 0.3313, 0.5981, 0.8493], ["O", 0.739, 0.1332, 0.7506], ["Ti", 0.1925, 0.6964, 0.9354], ["Ti", 0.3313, 0.859, 0.6756], ["Ti", 0.6657, 0.5215, 0.8217], ["O", 0.5458, 0.9023, 0.7965], ["O", 0.0295, 0.6436, 0.7519], ["La", 0.9395, 0.7631, 0.8782], ["La", 0.393, 0.1608, 0.8277], ["O", 0.9808, 0.1637, 0.9184], ["O", 0.0132, 0.375, 0.6919], ["O", 0.6929, 0.6506, 0.851], ["Ti", 0.6759, 0.0277, 0.6721], ["O", 0.4977, 0.8798, 0.6945], ["O", 0.6202, 0.3539, 0.8445], ["O", 0.6849, 0.8524, 0.9633], ["O", 0.8463, 0.5799, 0.8099], ["O", 0.7734, 0.2158, 0.8171], ["La", 0.1086, 0.7638, 0.8022], ["O", 0.3464, 0.822, 0.9121], ["O", 0.1249, 0.0232, 0.9049], ["O", 0.856, 0.0007, 0.8395], ["O", 0.7466, 0.5213, 0.9062], ["O", 0.5008, 0.0147, 0.963], ["O", 0.678, 0.3627, 0.9618], ["O", 0.4505, 0.2046, 0.7372], ["Ti", 0.5013, 0.9999, 0.923], ["O", 0.8199, 0.1765, 0.6457], ["O", 0.1607, 0.5034, 0.9201], ["O", 0.788, 0.0136, 0.6988], ["O", 0.486, 0.9926, 0.6459], ["O", 0.4666, 0.485, 0.9632], ["O", 0.9994, 0.4958, 0.9647], ["Ti", 0.8333, 0.3551, 0.6743], ["Ti", 0.5146, 0.3767, 0.754], ["La", 0.8806, 0.3771, 0.7793], ["La", 0.2987, 0.437, 0.8035], ["O", 0.6082, 0.0009, 0.8537], ["O", 0.3045, 0.9809, 0.7808], ["O", 0.3314, 0.1616, 0.6447], ["Ti", 0.1499, 0.1336, 0.9359], ["O", 0.5175, 0.1522, 0.902], ["O", 0.293, 0.4964, 0.6973], ["O", 0.3245, 0.6689, 0.646], ["Ti", 0.3243, 0.4996, 0.9358], ["O", 0.7996, 0.9656, 0.7846], ["O", 0.4408, 0.7341, 0.7514], ["La", 0.082, 0.1784, 0.8672], ["O", 0.182, 0.8158, 0.964], ["O", 0.1095, 0.5228, 0.8098], ["O", 0.6649, 0.9976, 0.9134], ["Ti", 0.7104, 0.0255, 0.8194], ["O", 0.3157, 0.3717, 0.7537], ["La", 0.1748, 0.0335, 0.7383], ["Ti", 0.1726, 0.4928, 0.6667], ["O", 0.0846, 0.4312, 0.7458], ["O", 0.4663, 0.5879, 0.9104], ["O", 0.7048, 0.4317, 0.7615], ["O", 0.0128, 0.3595, 0.8628], ["O", 0.8596, 0.354, 0.9181], ["O", 0.1886, 0.676, 0.6934], ["Ti", 0.9739, 0.9918, 0.8059], ["O", 0.6602, 0.8587, 0.6474], ["O", 0.6778, 0.1946, 0.6904], ["O", 0.0251, 0.6659, 0.9173], ["O", 0.1675, 0.8386, 0.6458], ["O", 0.9901, 0.007, 0.9627], ["Ti", 0.1401, 0.5462, 0.8503], ["O", 0.0004, 0.4926, 0.6448], ["O", 0.3136, 0.9729, 0.7013], ["O", 0.2363, 0.2219, 0.7036], ["La", 0.8244, 0.6669, 0.74], ["O", 0.0019, 0.9934, 0.6456], ["Ti", 0.1859, 0.3353, 0.7242], ["O", 0.848, 0.1765, 0.9644], ["La", 0.4716, 0.2824, 0.6818], ["O", 0.9904, 0.8443, 0.7033], ["O", 0.7137, 0.8176, 0.7383], ["O", 0.9929, 0.8777, 0.7749], ["La", 0.5652, 0.7621, 0.8737], ["O", 0.8037, 0.8564, 0.9054], ["La", 0.5114, 0.3558, 0.9219], ["Ti", 0.8071, 0.9712, 0.9338], ["O", 0.0221, 0.1454, 0.74], ["O", 0.8414, 0.6554, 0.9634], ["La", 0.7492, 0.261, 0.8704], ["O", 0.8681, 0.4959, 0.7035], ["O", 0.1548, 0.3326, 0.9644], ["O", 0.5732, 0.5036, 0.72], ["O", 0.3094, 0.1605, 0.9616], ["La", 0.4769, 0.9835, 0.7473], ["Ti", 0.0044, 0.8438, 0.664], ["Ti", 0.0552, 0.5498, 0.7202], ["O", 0.5838, 0.623, 0.7927], ["La", 0.5372, 0.6751, 0.6911], ["O", 0.3199, 0.6505, 0.9634], ["Ti", 0.5943, 0.7793, 0.7735], ["Ti", 0.828, 0.0342, 0.7404], ["O", 0.271, 0.3119, 0.9162], ["O", 0.1686, 0.3529, 0.6439], ["O", 0.3042, 0.2882, 0.8461], ["O", 0.0975, 0.6901, 0.8546], ["O", 0.103, 0.1772, 0.8032], ["O", 0.4747, 0.3512, 0.7967]]}, "structure_after_r2scan": {"lattice_angstrom": [[9.228, 5.328, 0.0], [-9.228, 5.328, 0.0], [0.0, 0.0, 44.995]], "sites_fractional": [["Si", 0.0004, 0.4997, 0.6083], ["Si", 0.1689, 0.8347, 0.608], ["Si", 0.0017, 0.0023, 0.6089], ["Si", 0.1679, 0.3344, 0.6074], ["Si", 0.3343, 0.667, 0.6089], ["Si", 0.3339, 0.1667, 0.6093], ["Si", 0.5017, 0.5005, 0.6126], ["Si", 0.6663, 0.8371, 0.6107], ["Si", 0.497, 0.9995, 0.6091], ["Si", 0.6705, 0.3374, 0.6097], ["Si", 0.8353, 0.6696, 0.6097], ["Si", 0.8328, 0.1687, 0.6088], ["C", 0.1675, 0.6671, 0.5952], ["C", 0.3332, 0.0002, 0.5946], ["C", 0.1674, 0.1675, 0.595], ["C", 0.3368, 0.5018, 0.5956], ["C", 0.5, 0.834, 0.5954], ["C", 0.5024, 0.3358, 0.5963], ["C", 0.6672, 0.6691, 0.5973], ["C", 0.8339, 0.0017, 0.596], ["C", 0.6653, 0.1674, 0.5956], ["C", 0.8353, 0.5033, 0.5954], ["C", 0.0017, 0.8349, 0.5951], ["C", 0.9994, 0.3331, 0.5945], ["Si", 0.1668, 0.6667, 0.553], ["Si", 0.3334, 1.0, 0.553], ["Si", 0.1667, 0.1666, 0.5531], ["Si", 0.3348, 0.5006, 0.5535], ["Si", 0.4999, 0.8331, 0.5533], ["Si", 0.5006, 0.3342, 0.5539], ["Si", 0.6663, 0.6668, 0.5542], ["Si", 0.8333, 0.0002, 0.5535], ["Si", 0.6659, 0.1667, 0.5534], ["Si", 0.8335, 0.5007, 0.5533], ["Si", 0.0002, 0.8335, 0.5531], ["Si", 0.9995, 0.3329, 0.5528], ["C", 0.1667, 0.5, 0.5392], ["C", 0.3333, 0.8333, 0.5392], ["C", 0.1667, 1.0, 0.5392], ["C", 0.3333, 0.3333, 0.5392], ["C", 0.5, 0.6667, 0.5392], ["C", 0.5, 0.1667, 0.5392], ["C", 0.6667, 0.5, 0.5392], ["C", 0.8333, 0.8333, 0.5392], ["C", 0.6667, 1.0, 0.5392], ["C", 0.8333, 0.3333, 0.5392], ["C", 0.0, 0.6667, 0.5392], ["C", 0.0, 0.1667, 0.5392], ["Si", 0.1667, 0.5, 0.4971], ["Si", 0.3333, 0.8333, 0.4971], ["Si", 0.1667, 1.0, 0.4971], ["Si", 0.3333, 0.3333, 0.4971], ["Si", 0.5, 0.6667, 0.4971], ["Si", 0.5, 0.1667, 0.4971], ["Si", 0.6667, 0.5, 0.4971], ["Si", 0.8333, 0.8333, 0.4971], ["Si", 0.6667, 1.0, 0.4971], ["Si", 0.8333, 0.3333, 0.4971], ["Si", 0.0, 0.6667, 0.4971], ["Si", 0.0, 0.1667, 0.4971], ["C", 0.1667, 0.6667, 0.4831], ["C", 0.3333, 0.0, 0.4831], ["C", 0.1667, 0.1667, 0.4831], ["C", 0.3333, 0.5, 0.4831], ["C", 0.5, 0.8333, 0.4831], ["C", 0.5, 0.3333, 0.4831], ["C", 0.6667, 0.6667, 0.4831], ["C", 0.8333, 0.0, 0.4831], ["C", 0.6667, 0.1667, 0.4831], ["C", 0.8333, 0.5, 0.4831], ["C", 0.0, 0.8333, 0.4831], ["C", 0.0, 0.3333, 0.4831], ["Si", 0.1667, 0.6667, 0.4412], ["Si", 0.3333, 0.0, 0.4412], ["Si", 0.1667, 0.1667, 0.4412], ["Si", 0.3333, 0.5, 0.4412], ["Si", 0.5, 0.8333, 0.4412], ["Si", 0.5, 0.3333, 0.4412], ["Si", 0.6667, 0.6667, 0.4412], ["Si", 0.8333, 0.0, 0.4412], ["Si", 0.6667, 0.1667, 0.4412], ["Si", 0.8333, 0.5, 0.4412], ["Si", 0.0, 0.8333, 0.4412], ["Si", 0.0, 0.3333, 0.4412], ["C", 1.0, 0.5, 0.4273], ["C", 0.1667, 0.8333, 0.4273], ["C", 0.0, 0.0, 0.4273], ["C", 0.1667, 0.3333, 0.4273], ["C", 0.3333, 0.6667, 0.4273], ["C", 0.3333, 0.1667, 0.4273], ["C", 0.5, 0.5, 0.4273], ["C", 0.6667, 0.8333, 0.4273], ["C", 0.5, 1.0, 0.4273], ["C", 0.6667, 0.3333, 0.4273], ["C", 0.8333, 0.6667, 0.4273], ["C", 0.8333, 0.1667, 0.4273], ["Si", 1.0, 0.5, 0.3852], ["Si", 0.1667, 0.8333, 0.3852], ["Si", 0.0, 0.0, 0.3852], ["Si", 0.1667, 0.3333, 0.3852], ["Si", 0.3333, 0.6667, 0.3852], ["Si", 0.3333, 0.1667, 0.3852], ["Si", 0.5, 0.5, 0.3852], ["Si", 0.6667, 0.8333, 0.3852], ["Si", 0.5, 1.0, 0.3852], ["Si", 0.6667, 0.3333, 0.3852], ["Si", 0.8333, 0.6667, 0.3852], ["Si", 0.8333, 0.1667, 0.3852], ["C", 0.1667, 0.6667, 0.3712], ["C", 0.3333, 0.0, 0.3712], ["C", 0.1667, 0.1667, 0.3712], ["C", 0.3333, 0.5, 0.3712], ["C", 0.5, 0.8333, 0.3712], ["C", 0.5, 0.3333, 0.3712], ["C", 0.6667, 0.6667, 0.3712], ["C", 0.8333, 0.0, 0.3712], ["C", 0.6667, 0.1667, 0.3712], ["C", 0.8333, 0.5, 0.3712], ["C", 0.0, 0.8333, 0.3712], ["C", 0.0, 0.3333, 0.3712], ["H", 0.1667, 0.6667, 0.3474], ["H", 0.3333, 0.0, 0.3474], ["H", 0.1667, 0.1667, 0.3474], ["H", 0.3333, 0.5, 0.3474], ["H", 0.5, 0.8333, 0.3474], ["H", 0.5, 0.3333, 0.3474], ["H", 0.6667, 0.6667, 0.3474], ["H", 0.8333, 0.0, 0.3474], ["H", 0.6667, 0.1667, 0.3474], ["H", 0.8333, 0.5, 0.3474], ["H", 0.0, 0.8333, 0.3474], ["H", 0.0, 0.3333, 0.3474], ["Si", 0.9991, 0.4975, 0.0016], ["Si", 0.168, 0.8289, 0.9997], ["Si", 0.9961, 0.9979, 0.9997], ["Si", 0.1633, 0.331, 0.001], ["Si", 0.3308, 0.6624, 0.0003], ["Si", 0.3285, 0.1631, 0.9988], ["Si", 0.4938, 0.4952, 0.9993], ["Si", 0.6679, 0.8336, 0.9991], ["Si", 0.4998, 0.001, 0.9994], ["Si", 0.6677, 0.3361, 0.9985], ["Si", 0.8339, 0.6638, 0.9994], ["Si", 0.8336, 0.1661, 0.0004], ["C", 0.1661, 0.6638, 0.0146], ["C", 0.3323, 0.999, 0.0132], ["C", 0.1641, 0.164, 0.0137], ["C", 0.331, 0.4976, 0.0145], ["C", 0.4992, 0.8323, 0.0126], ["C", 0.4977, 0.33, 0.0126], ["C", 0.6648, 0.664, 0.0123], ["C", 0.8318, 0.9987, 0.0142], ["C", 0.6665, 0.1677, 0.0129], ["C", 0.8328, 0.4986, 0.0144], ["C", 0.0005, 0.8326, 0.0128], ["C", 0.9985, 0.3316, 0.0149], ["Si", 0.1665, 0.6661, 0.0562], ["Si", 0.3331, 0.0, 0.0555], ["Si", 0.1662, 0.166, 0.0558], ["Si", 0.3329, 0.4996, 0.0561], ["Si", 0.4999, 0.8332, 0.0554], ["Si", 0.4995, 0.3324, 0.0553], ["Si", 0.6662, 0.666, 0.0552], ["Si", 0.8331, 0.9997, 0.0559], ["Si", 0.6666, 0.1672, 0.0554], ["Si", 0.8329, 0.4995, 0.056], ["Si", 0.0002, 0.8332, 0.0554], ["Si", 0.9997, 0.333, 0.0564], ["C", 0.1667, 0.5, 0.0698], ["C", 0.3333, 0.8333, 0.0698], ["C", 0.1667, 1.0, 0.0698], ["C", 0.3333, 0.3333, 0.0698], ["C", 0.5, 0.6667, 0.0698], ["C", 0.5, 0.1667, 0.0698], ["C", 0.6667, 0.5, 0.0698], ["C", 0.8333, 0.8333, 0.0698], ["C", 0.6667, 1.0, 0.0698], ["C", 0.8333, 0.3333, 0.0698], ["C", 0.0, 0.6667, 0.0698], ["C", 0.0, 0.1667, 0.0698], ["Si", 0.1667, 0.5, 0.1119], ["Si", 0.3333, 0.8333, 0.1119], ["Si", 0.1667, 1.0, 0.1119], ["Si", 0.3333, 0.3333, 0.1119], ["Si", 0.5, 0.6667, 0.1119], ["Si", 0.5, 0.1667, 0.1119], ["Si", 0.6667, 0.5, 0.1119], ["Si", 0.8333, 0.8333, 0.1119], ["Si", 0.6667, 1.0, 0.1119], ["Si", 0.8333, 0.3333, 0.1119], ["Si", 0.0, 0.6667, 0.1119], ["Si", 0.0, 0.1667, 0.1119], ["C", 0.1667, 0.6667, 0.1259], ["C", 0.3333, 0.0, 0.1259], ["C", 0.1667, 0.1667, 0.1259], ["C", 0.3333, 0.5, 0.1259], ["C", 0.5, 0.8333, 0.1259], ["C", 0.5, 0.3333, 0.1259], ["C", 0.6667, 0.6667, 0.1259], ["C", 0.8333, 0.0, 0.1259], ["C", 0.6667, 0.1667, 0.1259], ["C", 0.8333, 0.5, 0.1259], ["C", 0.0, 0.8333, 0.1259], ["C", 0.0, 0.3333, 0.1259], ["Si", 0.1667, 0.6667, 0.1679], ["Si", 0.3333, 0.0, 0.1679], ["Si", 0.1667, 0.1667, 0.1679], ["Si", 0.3333, 0.5, 0.1679], ["Si", 0.5, 0.8333, 0.1679], ["Si", 0.5, 0.3333, 0.1679], ["Si", 0.6667, 0.6667, 0.1679], ["Si", 0.8333, 0.0, 0.1679], ["Si", 0.6667, 0.1667, 0.1679], ["Si", 0.8333, 0.5, 0.1679], ["Si", 0.0, 0.8333, 0.1679], ["Si", 0.0, 0.3333, 0.1679], ["C", 1.0, 0.5, 0.1817], ["C", 0.1667, 0.8333, 0.1817], ["C", 0.0, 0.0, 0.1817], ["C", 0.1667, 0.3333, 0.1817], ["C", 0.3333, 0.6667, 0.1817], ["C", 0.3333, 0.1667, 0.1817], ["C", 0.5, 0.5, 0.1817], ["C", 0.6667, 0.8333, 0.1817], ["C", 0.5, 1.0, 0.1817], ["C", 0.6667, 0.3333, 0.1817], ["C", 0.8333, 0.6667, 0.1817], ["C", 0.8333, 0.1667, 0.1817], ["Si", 1.0, 0.5, 0.2238], ["Si", 0.1667, 0.8333, 0.2238], ["Si", 0.0, 0.0, 0.2238], ["Si", 0.1667, 0.3333, 0.2238], ["Si", 0.3333, 0.6667, 0.2238], ["Si", 0.3333, 0.1667, 0.2238], ["Si", 0.5, 0.5, 0.2238], ["Si", 0.6667, 0.8333, 0.2238], ["Si", 0.5, 1.0, 0.2238], ["Si", 0.6667, 0.3333, 0.2238], ["Si", 0.8333, 0.6667, 0.2238], ["Si", 0.8333, 0.1667, 0.2238], ["C", 0.1667, 0.6667, 0.2379], ["C", 0.3333, 0.0, 0.2379], ["C", 0.1667, 0.1667, 0.2379], ["C", 0.3333, 0.5, 0.2379], ["C", 0.5, 0.8333, 0.2379], ["C", 0.5, 0.3333, 0.2379], ["C", 0.6667, 0.6667, 0.2379], ["C", 0.8333, 0.0, 0.2379], ["C", 0.6667, 0.1667, 0.2379], ["C", 0.8333, 0.5, 0.2379], ["C", 0.0, 0.8333, 0.2379], ["C", 0.0, 0.3333, 0.2379], ["H", 0.1667, 0.6667, 0.2616], ["H", 0.3333, 0.0, 0.2616], ["H", 0.1667, 0.1667, 0.2616], ["H", 0.3333, 0.5, 0.2616], ["H", 0.5, 0.8333, 0.2616], ["H", 0.5, 0.3333, 0.2616], ["H", 0.6667, 0.6667, 0.2616], ["H", 0.8333, 0.0, 0.2616], ["H", 0.6667, 0.1667, 0.2616], ["H", 0.8333, 0.5, 0.2616], ["H", 0.0, 0.8333, 0.2616], ["H", 0.0, 0.3333, 0.2616], ["Ti", 0.9866, 0.3206, 0.9375], ["O", 0.0576, 0.9073, 0.8355], ["O", 0.6919, 0.3506, 0.6462], ["O", 0.8533, 0.6854, 0.6466], ["Ti", 0.8514, 0.5203, 0.938], ["O", 0.5056, 0.5007, 0.6491], ["O", 0.3319, 0.5732, 0.8493], ["O", 0.7407, 0.1144, 0.751], ["Ti", 0.1909, 0.6897, 0.9358], ["Ti", 0.3304, 0.8487, 0.6751], ["Ti", 0.6674, 0.4939, 0.8209], ["O", 0.5397, 0.8717, 0.7937], ["O", 0.0314, 0.6237, 0.753], ["La", 0.9277, 0.7314, 0.8768], ["La", 0.4, 0.1321, 0.8291], ["O", 0.981, 0.1567, 0.9181], ["O", 0.0113, 0.3644, 0.6911], ["O", 0.6797, 0.6212, 0.8493], ["Ti", 0.6762, 0.0186, 0.6716], ["O", 0.4984, 0.8711, 0.6937], ["O", 0.63, 0.3311, 0.8447], ["O", 0.685, 0.8485, 0.9628], ["O", 0.8543, 0.5642, 0.8125], ["O", 0.7735, 0.189, 0.8164], ["La", 0.112, 0.7455, 0.8026], ["O", 0.3455, 0.813, 0.9123], ["O", 0.1331, 0.02, 0.9061], ["O", 0.8355, 0.9636, 0.8392], ["O", 0.7428, 0.517, 0.9072], ["O", 0.5026, 0.0109, 0.963], ["O", 0.6788, 0.3586, 0.962], ["O", 0.4567, 0.1927, 0.7379], ["Ti", 0.5017, 0.9889, 0.9233], ["O", 0.821, 0.1717, 0.6456], ["O", 0.1607, 0.4975, 0.9202], ["O", 0.788, 0.0036, 0.6986], ["O", 0.4867, 0.9882, 0.6459], ["O", 0.4661, 0.4795, 0.9633], ["O", 0.9994, 0.4919, 0.9646], ["Ti", 0.8346, 0.3459, 0.6736], ["Ti", 0.5188, 0.3646, 0.7551], ["La", 0.8861, 0.3595, 0.7799], ["La", 0.2973, 0.4034, 0.8066], ["O", 0.5904, 0.9749, 0.851], ["O", 0.3105, 0.9646, 0.7818], ["O", 0.3322, 0.1577, 0.6447], ["Ti", 0.1519, 0.1299, 0.9365], ["O", 0.5164, 0.139, 0.9018], ["O", 0.2903, 0.4831, 0.6978], ["O", 0.3229, 0.6634, 0.646], ["Ti", 0.326, 0.4943, 0.9362], ["O", 0.7947, 0.9389, 0.7833], ["O", 0.4525, 0.7169, 0.7457], ["La", 0.0732, 0.1428, 0.8671], ["O", 0.1817, 0.8119, 0.9639], ["O", 0.1121, 0.4994, 0.81], ["O", 0.6683, 0.9929, 0.9119], ["Ti", 0.7006, 0.9972, 0.8177], ["O", 0.3145, 0.3481, 0.7554], ["La", 0.1805, 0.0237, 0.7391], ["Ti", 0.1732, 0.4847, 0.6666], ["O", 0.0823, 0.4104, 0.7451], ["O", 0.4679, 0.584, 0.9106], ["O", 0.7078, 0.4177, 0.764], ["O", 0.0138, 0.3338, 0.8625], ["O", 0.8585, 0.3476, 0.9174], ["O", 0.1897, 0.6665, 0.6938], ["Ti", 0.9639, 0.963, 0.8059], ["O", 0.6617, 0.8543, 0.6471], ["O", 0.6795, 0.1863, 0.6904], ["O", 0.0227, 0.6575, 0.9172], ["O", 0.1688, 0.835, 0.6457], ["O", 0.989, 0.0025, 0.9627], ["Ti", 0.1404, 0.5223, 0.8505], ["O", 0.0028, 0.4885, 0.6448], ["O", 0.3143, 0.9618, 0.7014], ["O", 0.2398, 0.2093, 0.7039], ["La", 0.8287, 0.6493, 0.7395], ["O", 0.0035, 0.9915, 0.6456], ["Ti", 0.1907, 0.3221, 0.725], ["O", 0.8483, 0.173, 0.964], ["La", 0.4744, 0.2711, 0.6819], ["O", 0.994, 0.8376, 0.7033], ["O", 0.7231, 0.8014, 0.7364], ["O", 0.9957, 0.8591, 0.7751], ["La", 0.5673, 0.7469, 0.873], ["O", 0.812, 0.8526, 0.9046], ["La", 0.5103, 0.3443, 0.9225], ["Ti", 0.8105, 0.9647, 0.9335], ["O", 0.0245, 0.1306, 0.7399], ["O", 0.8434, 0.6527, 0.9635], ["La", 0.7473, 0.2256, 0.8711], ["O", 0.8715, 0.4869, 0.7037], ["O", 0.1544, 0.3279, 0.9643], ["O", 0.5744, 0.4864, 0.7205], ["O", 0.3109, 0.1565, 0.9619], ["La", 0.4814, 0.9694, 0.7461], ["Ti", 0.0071, 0.8423, 0.6639], ["Ti", 0.0557, 0.5339, 0.7201], ["O", 0.5846, 0.5942, 0.7883], ["La", 0.5373, 0.6647, 0.692], ["O", 0.3191, 0.6457, 0.9636], ["Ti", 0.5953, 0.7546, 0.7707], ["Ti", 0.8309, 0.0178, 0.7395], ["O", 0.274, 0.3085, 0.9168], ["O", 0.1691, 0.3465, 0.6436], ["O", 0.298, 0.2521, 0.8469], ["O", 0.0992, 0.6672, 0.8549], ["O", 0.0882, 0.1501, 0.8047], ["O", 0.4762, 0.3259, 0.7984]]}, "definitions": "The barrier for holes is the channel's valence edge less the insulator's, and that for electrons is the insulator's conduction edge less the channel's. By our own rule, the glass's valence edge passes over one filled level for every 20 anions, which in oxides usually puts it 0.2 to 0.7 eV under the highest, and with nitrogen can put it further. Its conduction edge passes over up to as many empty levels that are spread over fewer than ten atoms.", "run_times": ["r²SCAN and HSE06 on the channel's crystal (8 atoms): 8 s on 16 vCPUs (Intel Xeon).", "melt, quench and vibrations of the glass with PET-MAD, 6 runs (98 atoms): 758 to 932 s each on 4 vCPUs (Intel Xeon).", "r²SCAN relaxation of the glass in the DFT code, 6 runs (98 atoms): 260 to 879 s each on 16 vCPUs (AMD EPYC, Intel Xeon).", "levels of the glass in the DFT code, once with HSE06 and twice with dielectric-dependent PBE0, 6 runs (98 atoms): 252 to 942 s each on 16 vCPUs (AMD EPYC, Intel Xeon).", "melt and quench of the insulator on the channel with PET-MAD, 10 runs (278 atoms): 784 to 2,990 s each on 16 vCPUs (AMD EPYC, Intel Xeon).", "r²SCAN relaxation of the stack in the DFT code, 10 runs (374 atoms): 285 to 459 s each on 16 vCPUs (Intel Xeon)."]}